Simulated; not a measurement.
{"formula": "Ba2NH", "space_group": "R-3m", "property": "band gap", "method": {"name": "HSE06, without phonons or spin–orbit coupling, but for the values that name the coupling", "program": "dft", "known_error": "In our tests on 150 semiconductors to which it gave 1 to 4 eV, HSE06 missed the measured gap by 0.3 eV on average, and was up to about 1 eV too narrow in ionic ones."}, "notes": ["HSE06's band edges were sought on its k-mesh, at points where the ground state's bands lie at or near their edges, and where its own levels pointed to a narrower gap. So a place that symmetry doesn't fix is usually taken from those bands, and is only rough.", "Coordinates of k are in the reciprocal axes of the conventional cell.", "The remaining notes are on the crystal's structure and ground state.", "A real form can lie above another if it is made at high pressure or temperature. DFT can also misrank two forms, as r²SCAN puts rutile above anatase, and hcp Co above bcc."], "values": {"band_gap_eV": 1.98, "gap_type": "indirect", "valence_top_at": "near k = (0.26, 0.24, 1.5)", "conduction_bottom_at": "zone-boundary point k = (0, 0.5, 1)", "least_direct_gap_eV": 2.24, "least_direct_gap_at": "zone-boundary point k = (0.5, 0, 0.5)", "band_gap_with_spin_orbit_eV": 1.97}, "structure": {"cell": {"a": 4.008, "c": 20.714}, "sites": [["Ba", "6c", 0, 0, 0.2609], ["N", "3a", 0, 0, 0], ["H", "3b", 0, 0, 0.5]], "relaxed_in": "r²SCAN", "starting_structure": "a measured one from the Crystallography Open Database"}, "ground_state": {"method": "r²SCAN", "program": "dft", "energy_above_hull_meV_per_atom": 13, "band_gap_eV": 1.35, "magnetic_order": "none"}, "notes_on_the_results": {"notes": ["The gap with spin–orbit coupling is HSE06's, less the 0.01 eV that the coupling takes from the gap in r²SCAN on this structure.", "The remaining notes are on the crystal's structure and ground state.", "The crystal lies 13 meV per atom above another structure of this formula, one from OQMD in space group P-3m1."]}, "run_times": {"this_property": ["HSE06 single point with band energies (4 atoms, 196 k-points, bands at 5 k-points): 13 s on 16 vCPUs (AMD EPYC).", "r²SCAN+SOC single point with band energies (4 atoms, 108 k-points, with a search for the band edges over many further k-points): 6 s on 16 vCPUs (AMD EPYC).", "Together these used 5.1 vCPU-minutes.", "Of these, the runs added for a study of the band edges with spin–orbit coupling (methods run: r²SCAN+SOC) used 96 vCPU-seconds.", "A calculation may also rest on runs that weren't added for it."]}}